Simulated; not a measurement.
{"formula": "UReC2", "space_group": "Pnma", "property": "surface energy and work function", "of": {"face": "(0 0 1)", "termination": "C, with U at 1.12 Å beneath it as cut"}, "method": {"name": "r²SCAN on a slab", "program": "dft", "known_error": "In our r²SCAN tests on four faces of Fe and Ni, work functions were 0.25 to 1.0 eV too low, and Fe's mean surface energy matched measurement; other magnets' are untested."}, "notes": ["The slab was started in the crystal's magnetic order, and no other was tried at the face.", "Its f electrons can settle in other orbitals than the crystal's, which isn't checked directly. In our tests that moved a metal's surface energy by about 0.1 J/m², and made an oxide's far too high.", "The surface stress is rough: in our test on one face of a metal, it went from 0.8 to 1.9 N/m with the mesh and the thickness.", "The moments are sizes, for each element's outermost atoms, however deep those lie. Each is within a sphere whose radius is about 0.4 of its atom's shortest bond, so a change in that bond at the face changes the value by that alone.", "The cut parts a slightly buckled plane of atoms, and a face that ends in the whole plane can have very different values.", "The cut breaks 22.3 U–C (2.49 Å), 22.3 U–Re (3.22 Å), 11.1 Re–C (2.15 Å) and 11.1 U–U (3.69 Å) bonds per nm², for the two new faces together.", "The slab is bare and stoichiometric. A learned potential (PET-OMat) chose its cut and starting positions, from which r²SCAN relaxed it. A reconstruction may have been missed, and no other thickness was tried.", "The values leave out spin–orbit coupling.", "The remaining notes are on the crystal's structure and ground state.", "A partly filled 5f shell has several states in r²SCAN, and a calculation can end in one that is up to 0.1 eV per atom above the lowest, with another gap and another ranking of the magnetic orders. In our tests, r²SCAN's volumes for metals with moments on uranium ran from 4% too small to 7% too large. In our tests against measurement, r²SCAN bound uranium's carbides too weakly, by 0.05 to 0.3 eV per atom, and most where they have least carbon.", "DFT can miss strong correlation in the 5f bands of uranium, so the real states at the Fermi level may be quite different.", "r²SCAN can give a metal moments that are too large, or that the real one lacks, and can choose the wrong order."], "caution": "The crystal's structure or ground state is in some doubt; see the notes after the results.", "structure": {"cell": {"a": 5.629, "b": 3.189, "c": 10.992}, "sites": [["U", "4c", 0.0812, 0.25, 0.1411], ["Re", "4c", 0.4244, 0.25, 0.8957], ["C", "4c", 0.164, 0.25, 0.7571], ["C", "4c", 0.2411, 0.25, 0.4922]], "relaxed_in": "r²SCAN", "starting_structure": "a calculated one from the Materials Project", "slab": {"atoms": 16, "thickness_A": 11.0, "surface_cell": {"a": 3.19, "b": 5.63, "gamma": 90.0}}}, "values": {"surface_energy_J_per_m2": 2.45, "work_function_eV": 4.25, "tensile_surface_stress_averaged_over_directions_N_per_m": -0.2, "outer_atoms_move_out_from_slab_middle_A": {"C": -0.24}, "moment_within_spheres_of_topmost_atoms_μB": {"U": 1.39}, "their_moment_within_spheres_in_the_crystal_μB": {"U": 0.94}}, "ground_state": {"method": "r²SCAN", "program": "dft", "energy_above_hull_meV_per_atom": 0, "magnetic_order": "ferromagnetic"}, "notes_on_the_results": {"notes": ["The remaining notes are on the crystal's structure and ground state.", "The ground state's moments on uranium are the spins alone, without the orbital moments that spin–orbit coupling brings. The real moments on uranium, and their order, may be quite different, and in many such metals they vanish."]}, "run_times": {"this_property": ["The learned potential PET-OMat, first guess at the structure, which DFT may not use (16 atoms): 12 s on 4 vCPUs (AMD EPYC).", "The learned potential PET-OMat, screening and relaxations of candidate slabs, 3 runs (at most 96 atoms): from 30 s (1 face) to 2.8 min (13 faces) on 16 vCPUs (AMD EPYC), summing to 4.2 min.", "r²SCAN relaxation in a fixed cell, 3 runs (spin-polarised, cell with vacuum): from 56 s (16 atoms, 84 k-points, 7 steps) to 8.1 min (64 atoms, 24 k-points, 9 steps) on 16 vCPUs (AMD EPYC), summing to 11 min.", "r²SCAN single point, 6 runs (spin-polarised): from 43 s (16 atoms, 170 k-points, cell with vacuum) to 5.0 min (64 atoms, 45 k-points, cell with vacuum) on 16 vCPUs (AMD EPYC), summing to 11 min.", "Together these used 7.1 vCPU-hours.", "These runs were for 3 cuts of its faces together."]}}